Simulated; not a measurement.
{"formula": "SrMo6Se8", "space_group": "R-3", "property": "relaxed structure and formation energy", "method": {"name": "r²SCAN", "program": "dft", "known_error": "On compounds other than oxides and halides in our tests, it missed measured formation enthalpies by 0.06 eV per atom and volumes by 1.6% on average. Its competing phases and elements may have used any of our builds. Put on one zero, their energies agreed within 0.13 meV per atom in nine of ten, but about one magnetic run in fifty ended in another state."}, "notes": ["A learned potential took the relaxation's first steps, and DFT finished it. No distortion of lower symmetry was looked for, except any that an order of spins or orbitals brings, so the crystal may be unstable against one.", "The hull is built from a list of measured and predicted phases of these elements, in the same method. Most of those were relaxed by a learned potential and then loosely by DFT, which in a few left the potential's cell as it was.", "In our tests the cohesive energies of 22 transition metals missed by 0.4 eV per atom on average, and a compound carries its elements' errors in proportion.", "The states at the Fermi level are averaged over about 0.1 eV.", "A label such as Se1 counts that element's sites, in the structure's order.", "Our list of phases has no other structure of this formula, so none was compared."], "structure": {"cell": {"a": 9.653, "c": 12.143}, "sites": [["Sr", "3a", 0, 0, 0], ["Mo", "18f", 0.0132, 0.165, 0.4091], ["Se", "6c", 0, 0, 0.2451], ["Se", "18f", 0.0057, 0.3716, 0.2504]], "relaxed_in": "r²SCAN", "before_relaxation": {"source": "a calculated one from the Alexandria database", "space_group": "R-3", "cell": {"a": 9.659, "c": 12.191}, "sites": [["Sr", "3a", 0, 0, 0], ["Mo", "18f", 0.0145, 0.1676, 0.4081], ["Se", "6c", 0, 0, 0.2447], ["Se", "18f", 0.0041, 0.3717, 0.2499]]}}, "values": {"formation_energy_eV_per_atom": -0.852, "energy_above_hull_meV_per_atom": 0, "cohesive_energy_eV_per_atom": 4.57, "band_gap_eV": 0.0, "states_at_fermi_level_per_eV_per_atom": 0.57, "unenhanced_sommerfeld_coefficient_mJ_per_K2_per_mol_of_atoms": 1.34, "density_g_per_cm3": 6.58, "volume_Å3_per_atom": 21.78, "magnetic_order": "none", "dimensions_of_bonding": 3, "is_polar": false, "nearest_neighbours_Å": {"Mo–Se": 2.51, "Sr–Se": 2.98}, "neighbours": {"Sr": "8 Se (2 at 2.98 and 6 at 3.26 Å) [SrSe₈ cube]", "Mo": "5 Se at 2.51 to 2.80 Å and 4 Mo (2 at 2.66 and 2 at 2.69 Å)", "Se1": "3 Mo at 2.51 Å and 1 Sr at 2.98 Å", "Se2": "4 Mo (2 at 2.59, 1 at 2.64 and 1 at 2.80 Å) and 1 Sr at 3.26 Å"}, "lowest_mixture_of_other_formulas": [{"formula": "MoSe2", "space_group": "R3m", "share_of_atoms": 0.7, "formation_energy_eV_per_atom": -0.749, "structure_is_from": "the Materials Project"}, {"formula": "Mo", "share_of_atoms": 0.167}, {"formula": "SrSe", "space_group": "Fm-3m", "share_of_atoms": 0.133, "formation_energy_eV_per_atom": -2.376, "structure_is_from": "the Materials Project"}], "energy_above_that_mixture_meV_per_atom": -11}, "notes_on_the_results": {"notes": ["Through its 8 Se, Sr shares edges with 6 Mo, and corners with 18 Mo. Through its 5 Se, Mo shares edges with 1 Sr and 5 Mo, and corners with 3 Sr and 4 Mo (Mo–Se–Mo 124 to 136°).", "The formation energy is relative to fcc Sr (ferromagnetic in r²SCAN, unlike the real metal; the moments lower that metal by about 8 meV per Sr atom), bcc Mo and trigonal Se.", "The relaxed crystal is itself among the listed phases, one built by analogy with a form of SrMo₆S₈.", "No lower state came from starting with parallel or opposed spins.", "Its Fermi level lies about 0.2 eV below a gap of about 1.3 eV, with 2 holes between them for every 15 atoms."]}, "run_times": {"relaxation_and_ground_state": ["The learned potential PET-MAD, first guess at the structure, which DFT may not use (15 atoms): 13 s on 4 vCPUs (Intel Xeon).", "r²SCAN single point, 3 runs (15 atoms): from 13 s (128 k-points, light settings) to 18 s (32 k-points, spin-polarised) on 4 vCPUs (AMD EPYC), summing to 47 s.", "r²SCAN single point, 9 runs: from 7 s (15 atoms, 108 k-points, spin-polarised, light settings) to 35 s (15 atoms, 250 k-points) on 16 vCPUs, summing to 2.6 min.", "r²SCAN relaxation (15 atoms, 112 k-points, 5 steps): 12 s on 16 vCPUs (AMD EPYC).", "r²SCAN single point with band energies (15 atoms, 128 k-points, bands at 136 k-points): 18 s on 16 vCPUs (AMD EPYC).", "Together these used 54 vCPU-minutes."]}}